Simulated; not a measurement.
{"formula": "Na3Ce2NpTe6", "space_group": "C2/m", "property": "Mössbauer parameters", "of": {"nucleus": "237Np"}, "method": {"name": "r²SCAN+rVV10", "program": "dft", "known_error": "In our tests its isomer shifts missed 6 measured ones by 6 mm/s on average, of a range of 92."}, "notes": ["The parameters are for atoms at rest. They are calculated with harder PAW data than usual. Velocities are for the γ ray of 59.54 keV. The coupling is eQVzz, for the ground level's tabulated quadrupole moment Q of +3886 mb (Stone, IAEA, INDC(NDS)-0833, 2021).", "The isomer shift is against NpAl₂, from the density at the nucleus by a straight line that is fitted to the measured shifts of 6 sites. So few sites, of which only one is in a metal, make the known error itself unsure. The one of Np(VI) was missed by 16 mm/s when it was left out of the fit. We haven't compared this nucleus's calculated couplings with measured ones.", "Spin–orbit coupling is left out, which can move the gradients at and beside Ce, Np and Te. In our tests it moved some heavy elements' by next to nothing, and Bi's in Bi₂Se₃ by over half.", "The gradients are those of the magnetic state, whose order, uneven filling of the orbitals or slight distortion can give a site a gradient or an asymmetry that the structure's symmetry forbids.", "The remaining notes are on the crystal's structure and ground state.", "r²SCAN leaves the 4f electron of trivalent Ce at the Fermi level, which can make an insulator a metal. A partly filled 4f shell has several states in r²SCAN, and a calculation can end in one that is up to 0.1 eV per atom above the lowest.", "A partly filled 5f shell has several states in r²SCAN, and a calculation can end in one that is up to 0.1 eV per atom above the lowest, with another gap and another ranking of the magnetic orders.", "The ground state's moments on neptunium are the spins alone, without the orbital moments that spin–orbit coupling brings. The real moments on neptunium, and their order, may be quite different, or they may vanish.", "r²SCAN+rVV10 can choose the wrong magnetic order, or give one to a crystal that really has none."], "caution": "The crystal's structure or ground state is in some doubt; see the notes after the results.", "values": {"sites": {"Np": {"isomer_shift_mm_per_s": 24, "quadrupole_coupling_mm_per_s": null}}}, "structure": {"cell": {"a": 7.889, "b": 13.68, "c": 7.847, "beta": 109.63}, "sites": [["Na", "2a", 0, 0, 0], ["Na", "4g", 0, 0.3326, 0], ["Ce", "4h", 0, 0.1667, 0.5], ["Np", "2d", 0, 0.5, 0.5], ["Te", "4i", 0.2507, 0, 0.743], ["Te", "8j", 0.246, 0.3346, 0.7429]], "relaxed_in": "r²SCAN+rVV10", "starting_structure": "a calculated one from the Alexandria database"}, "ground_state": {"method": "r²SCAN+rVV10", "program": "dft", "energy_above_hull_meV_per_atom": 0, "magnetic_order": "ferromagnetic", "kind_of_order_is_decided_in_this_method": false}, "notes_on_the_results": {"notes": ["At Np the calculation gives a quadrupole coupling eQVzz of +9.29 mm/s, from Vzz = +4.75 along b and η = 0.69, with Vzz in 10²¹ V/m².", "No quadrupole coupling is given as a value, since the f shell may be partly filled, and this calculation can't be relied on for which of its orbitals are filled.", "No hyperfine field is given, since at Np it usually comes mostly from the 5f electrons' orbital moment, which needs spin–orbit coupling.", "The remaining notes are on the crystal's structure and ground state.", "The magnetic order is undecided, since the lowest states are too close to rank with confidence.", "The gap depends on the order: in r²SCAN+rVV10 and on the same k-points, another state, with opposed spins and no net moment, has a gap that is 0.10 eV wider.", "Beside the open 4f shell of trivalent Ce, the gap in r²SCAN+rVV10 usually opens at the 4f levels, and one of this size was typically a third of HSE06's in our tests."]}, "run_times": {"this_property": ["r²SCAN+rVV10 single point with electric field gradients (12 atoms, 96 k-points, spin-polarised, 800 eV cutoff): 9.2 min on 16 vCPUs (Intel Xeon)."]}}